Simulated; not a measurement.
{"formula": "Ca4Pt2Zn3", "space_group": "C2/m", "property": "electric field gradients and quadrupole couplings", "method": {"name": "r²SCAN", "program": "dft", "known_error": "These runs use's own PAW data, which differ from the ground state's."}, "notes": ["The gradients are for atoms at rest. Vzz is the tensor's principal value of largest size. A coupling is the size of eQVzz/h, for the isotope's tabulated quadrupole moment Q (Stone, IAEA, INDC(NDS)-0833, 2021). A site's number counts its element's sites in the structure's order.", "Spin–orbit coupling is left out, which can move the gradients at and beside Pt. In our tests it moved some heavy elements' by next to nothing, and Bi's in Bi₂Se₃ by over half.", "We haven't compared a gradient at Pt with measurement, so the known error doesn't cover it."], "caution": "Some of these results are doubtful; see the notes after them.", "structure": {"cell": {"a": 15.599, "b": 4.116, "c": 6.991, "beta": 108.77}, "sites": [["Ca", "4i", 0.2298, 0, 0.185], ["Ca", "4i", 0.4249, 0, 0.6354], ["Pt", "4i", 0.4018, 0, 0.0521], ["Zn", "2a", 0, 0, 0], ["Zn", "4i", 0.0974, 0, 0.7279]], "relaxed_in": "r²SCAN", "starting_structure": "a calculated one from the Alexandria database"}, "values": {"sites": {"Ca1": {"Vzz_1e21_V_per_m2": 2.33, "asymmetry": 0.9, "isotope": "43Ca", "quadrupole_coupling_size_MHz": 2.3, "highest_NQR_line_MHz": 0.45}, "Ca2": {"Vzz_1e21_V_per_m2": -2.29, "asymmetry": 0.2, "isotope": "43Ca", "quadrupole_coupling_size_MHz": 2.26, "highest_NQR_line_MHz": 0.483}, "Pt": {"Vzz_1e21_V_per_m2": 18.6, "asymmetry": 0.43, "Vzz_axis": "at 72° to its shortest bond (to Zn)"}, "Zn1": {"Vzz_1e21_V_per_m2": 8.05, "asymmetry": 0.29, "isotope": "67Zn", "quadrupole_coupling_size_MHz": 23.8, "highest_NQR_line_MHz": 7.01}, "Zn2": {"Vzz_1e21_V_per_m2": 6.41, "asymmetry": 0.57, "isotope": "67Zn", "quadrupole_coupling_size_MHz": 18.9, "highest_NQR_line_MHz": 5.37}}}, "ground_state": {"method": "r²SCAN", "program": "dft", "energy_above_hull_meV_per_atom": 57, "magnetic_order": "none"}, "notes_on_the_results": {"notes": ["By Löwdin's projections in the DFT code, Pt's d orbitals hold 9.26 electrons, and dxy + dx²−y² − (dxz + dyz)/2 − dz² is −0.02, with z along the axis of Vzz. These counts move charge from anions to cations, so they compare only between sites with like neighbours, and to about 0.03 electron. A positive imbalance makes Vzz more positive, but uneven p orbitals, which aren't counted, often outweigh it.", "The gradient at Pt is what is left of large parts that cancel.", "At Ca1, Ca2, Zn1 and Zn2, a coarser mesh of k-points may change the gradient by up to a quarter, or by 0.04 × 10²¹ V/m² where it is small.", "Where the asymmetry is near 1, Vzz's sign and axis say little."]}, "run_times": {"this_property": ["r²SCAN single point with electric field gradients (9 atoms, 1,920 k-points): 1.7 min on 16 vCPUs (Intel Xeon).", "r²SCAN single point with electric field gradients on a coarser k-mesh as a check (9 atoms, 972 k-points): 2.3 min on 4 vCPUs (Intel Xeon).", "r²SCAN single point (9 atoms, 432 k-points): 12 s on 16 vCPUs (AMD EPYC).", "Together these used 39 vCPU-minutes."]}}